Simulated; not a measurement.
{"formula": "Cu2GeSe3", "space_group": "Cc", "property": "surface energy and work function", "of": {"face": "(0 1 0)", "terminations": ["Cu2Se2, with CuGeSe2 at 1.95 Å beneath it as cut", "CuGeSe2, with CuGeSe2 at 2.02 Å beneath it as cut"]}, "method": {"name": "r²SCAN on a slab", "program": "dft", "known_error": "In our r²SCAN tests, work functions were 0.2 eV too low on average and up to 0.7 (37 faces of 16 crystals), and five elements' mean surface energies within 21% of measurement; compounds' are untested."}, "notes": ["The surface stress is rough: in our test on one face of a metal, it went from 0.8 to 1.9 N/m with the mesh and the thickness.", "The cut breaks 6.9 Cu–Se (2.39 to 2.41 Å) and 2.3 Ge–Se (2.37 Å) bonds per nm², for the two new faces together.", "The slab's two sides differ, so its energy and stress are their means, and any pair of numbers is in the order of the terminations.", "The slab is bare and stoichiometric. A learned potential (PET-OMat) chose its cut and starting positions, from which r²SCAN relaxed it, with its middle held. A reconstruction may have been missed, and no other thickness was tried.", "The remaining notes are on the crystal's structure and ground state.", "r²SCAN puts Cu's and Ag's filled d levels too high, so such a compound's gap is typically 0.6 to 1.1 eV too narrow, and can close."], "values": {"mean_surface_energy_J_per_m2": 0.43, "work_function_eV": [5.59, 5.36], "mean_tensile_surface_stress_averaged_over_directions_N_per_m": 0.8, "outer_atoms_move_out_from_slab_middle_A": [{"Cu": -0.56, "Se": {"least": -0.01, "greatest": 0.32}}, {"Se": {"least": -0.04, "greatest": 0.08}, "Cu": -0.57, "Ge": 0.25}]}, "structure": {"cell": {"a": 6.784, "b": 11.822, "c": 6.826, "beta": 109.16}, "sites": [["Cu", "4a", 0, 0.0842, 0], ["Cu", "4a", 0.0117, 0.2521, 0.5025], ["Ge", "4a", 0.0228, 0.4129, 0.0196], ["Se", "4a", 0.3798, 0.0847, 0.1314], ["Se", "4a", 0.3851, 0.2498, 0.6321], ["Se", "4a", 0.3931, 0.4151, 0.1281]], "relaxed_in": "r²SCAN", "starting_structure": "a measured one from the Crystallography Open Database", "slab": {"atoms": 24, "thickness_A": 11.8, "surface_cell": {"a": 6.78, "b": 6.83, "gamma": 70.8}}}, "ground_state": {"method": "r²SCAN", "program": "dft", "energy_above_hull_meV_per_atom": 12, "magnetic_order": "none"}, "notes_on_the_results": {"notes": ["Another cut of this face gives 0.41 J/m²."]}, "run_times": {"this_property": ["The learned potential PET-OMat, first guess at the structure, which DFT may not use (12 atoms): 7 s on 4 vCPUs (Intel Xeon).", "The learned potential PET-OMat, screening and relaxations of candidate slabs, 3 runs (at most 112 atoms): from 47 s (1 face) to 5.4 min (15 faces) on 16 vCPUs, summing to 7.2 min.", "r²SCAN relaxation in a fixed cell, 5 runs (cell with vacuum): from 80 s (24 atoms, 36 k-points, 5 steps) to 3.1 min (48 atoms, 18 k-points, 6 steps) on 16 vCPUs, summing to 11 min.", "r²SCAN single point, 9 runs: from 50 s (12 atoms, 704 k-points) to 2.0 min (24 atoms, 384 k-points) on 16 vCPUs (AMD EPYC), summing to 13 min.", "r²SCAN single point with band energies, 3 runs (cell with vacuum): from 99 s (24 atoms, 64 k-points, bands at 20 k-points) to 4.7 min (48 atoms, 32 k-points, bands at 17 k-points) on 16 vCPUs, summing to 8.1 min.", "Together these used 10 vCPU-hours.", "These runs were for 5 cuts of its faces together."]}}